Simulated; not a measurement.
{"formula": "C10H10Cl2CuN2", "space_group": "P2_1/c", "property": "refractive index and optical absorption", "method": {"name": "r²SCAN+rVV10 by independent particles, moved to HSE06's gap, without excitons, local fields, phonons or spin–orbit coupling", "program": "dft", "known_error": "We have no test on magnets, and in our tests on 54 other crystals with direct gaps over 1.2 eV, it missed the refractive index measured below the gap by 3% on average."}, "notes": ["The onsets share the error of HSE06's gap. In our tests on 44 magnetic insulators of 3d metals, HSE06 missed the measured gap, mostly an edge of absorption, by 0.7 eV on average, and was usually too wide.", "The remaining notes are on the crystal's structure and ground state.", "r²SCAN binds monovalent Cu in halides too weakly against divalent Cu and the metal, by 0.3 to 0.5 eV for each Cu atom in our tests against measurement. So it makes the real CuCl, CuBr and CuI unstable, and halides with less Cu too stable.", "Without a U, the gap in r²SCAN+rVV10 of a compound with moments on an open d shell can be several times too narrow.", "r²SCAN+rVV10 can choose the wrong magnetic order, or give one to a crystal that really has none."], "caution": "Some of these results are doubtful; see the notes after them.", "values": {"refractive_index_at_long_wavelengths": 1.76, "electronic_permittivity": 3.09, "refractive_index_at_589_nm": 1.79, "refractive_index_at_589_nm_by_polarisation": {"at 5° from a": 1.63, "at 18° from b": 1.87, "at 23° from c": 1.87}, "birefringence_at_long_wavelengths": 0.227, "birefringence_at_589_nm": 0.241, "abbe_number": 30, "onset_of_direct_absorption_at_1_per_μm_eV": 3.47, "onset_above_band_gap_eV": 0.04, "onset_of_direct_absorption_at_10_per_μm_eV": 5.22, "direct_absorption_at_589_nm_per_μm": 0, "efficiency_of_an_ideal_solar_cell_0.5_μm_thick_by_direct_absorption_percent": 0.8}, "structure": {"cell": {"a": 3.738, "b": 8.433, "c": 17.158, "beta": 101.01}, "sites": [["N", "4e", 0.0672, 0.1713, 0.0814], ["H", "4e", 0.1231, 0.0561, 0.3968], ["H", "4e", 0.1615, 0.0082, 0.7439], ["H", "4e", 0.1734, 0.6603, 0.9982], ["H", "4e", 0.3091, 0.0155, 0.1672], ["H", "4e", 0.3921, 0.2183, 0.2766], ["Cu", "2a", 0, 0, 0], ["C", "4e", 0.0206, 0.5618, 0.88], ["C", "4e", 0.0495, 0.6806, 0.9367], ["C", "4e", 0.1391, 0.0975, 0.6979], ["C", "4e", 0.2226, 0.1372, 0.1565], ["C", "4e", 0.2663, 0.2502, 0.7163], ["Cl", "4e", 0.3139, 0.1477, 0.9219]], "relaxed_in": "r²SCAN+rVV10", "starting_structure": "a measured one from the Crystallography Open Database"}, "ground_state": {"method": "r²SCAN+rVV10", "program": "dft", "energy_above_hull_meV_per_atom": 238, "magnetic_order": "antiferromagnetic"}, "notes_on_the_results": {"notes": ["Every transition is moved up by 1.90 eV, which makes the least direct gap 3.43 eV, as in HSE06. That is also its band gap.", "The transition across r²SCAN+rVV10's least direct gap is forbidden or nearly so: its Kane energy 2|p|²/m is under 0.01 eV. The first transition at that point whose mean Kane energy is 1 eV or more lies 1.83 eV higher.", "The polarisations' onsets lie close together: their spread, from where one reaches 1 per μm to where all do, is 0.02 eV.", "Up to 10 eV, the mean ε₂, smoothed by 0.1 eV, has 5 peaks, of which the lowest in energy and the most prominent are 1.6 at 5.3 eV, 1.7 at 6.1 eV, 5.6 at 6.7 eV and 5.6 at 7.6 eV.", "The shift exceeds the gap that it corrects, so the strength of the absorption near the edge is uncertain. Where that absorption is strong, the index is uncertain too, even at long wavelengths. In a magnet one shift for all transitions is crude, and those within an ion's own shell, which colour many such crystals, are missing. Local fields, which are strong in a molecule or a molecular ion, would lower the index most along its bonds, and can halve the birefringence."]}, "run_times": {"this_property": ["HSE06 single point with band energies (100 atoms, 5 k-points, bands at 7 k-points, spin-polarised): 3.3 min on 32 vCPUs (Intel Xeon).", "r²SCAN+rVV10 single point with independent-particle optics (100 atoms, 48 k-points, 12-point k-mesh for the optics, 436 bands, k·p interpolation between the k-points, spin-polarised): 3.3 min on 16 vCPUs (AMD EPYC).", "r²SCAN+rVV10 single point with independent-particle optics (100 atoms, 48 k-points, 1 k-point for the optics, 131 empty bands, spin-polarised): 3.7 min on 16 vCPUs (AMD EPYC).", "Together these used 3.6 vCPU-hours."]}}